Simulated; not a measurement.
{"formula": "RhPd8Pt2", "space_group": "C2/m", "property": "plasma frequency and Fermi velocity", "method": {"name": "r²SCAN", "program": "The DFT code and BoltzTraP2 26.3.1", "known_error": "In our tests on 28 metals, its plasma frequencies missed the measured ones by 13% in the median and were mostly too high, most of all in the magnets Fe and FeSn, at 1.7 and 2.6 times the measured."}, "notes": ["BoltzTraP2 interpolated the bands from 7352 irreducible k-points. The sums over the Fermi surface are at 300 K, without spin–orbit coupling. The plasma frequency is Drude's, unscreened. All electrons are taken to have one mean free path λ, which isn't calculated. Correlations that make electrons heavier are left out.", "These are the figures of the magnetic order that is given, and can change much with that order.", "The remaining notes are on the crystal's structure and ground state.", "The magnetic orders were compared without spin–orbit coupling, which is strong on Rh, and can change which is lowest.", "r²SCAN can give a metal moments that are too large, or that the real one lacks, and can choose the wrong order."], "values": {"plasma_frequency_eV": 5.24, "rms_fermi_velocity_1e5_m_per_s": 3.71, "resistivity_times_mean_free_path_1e-16_ohm_m2": 8.57, "lowest_plasma_frequency_eV": 4.89, "highest_plasma_frequency_eV": 5.7, "resistivity_times_mean_free_path_along_best_axis_1e-16_ohm_m2": 7.29, "resistivity_times_mean_free_path_along_worst_axis_1e-16_ohm_m2": 10.0, "spin_polarisation_of_current_percent": 25}, "structure": {"cell": {"a": 14.114, "b": 3.904, "c": 6.183, "beta": 105.11}, "sites": [["Rh", "2a", 0, 0, 0], ["Pd", "4i", 0.0899, 0, 0.4507], ["Pd", "4i", 0.1812, 0, 0.9085], ["Pd", "4i", 0.365, 0, 0.8208], ["Pd", "4i", 0.4547, 0, 0.27], ["Pt", "4i", 0.2735, 0, 0.3662]], "relaxed_in": "r²SCAN", "starting_structure": "a calculated one from the Alexandria database"}, "ground_state": {"method": "r²SCAN", "program": "dft", "energy_above_hull_meV_per_atom": 26, "magnetic_order": "ferromagnetic"}, "notes_on_the_results": {"notes": ["The plasma frequency is 5.70 eV along b, 5.09 at 29° from [101] and 4.89 at 14° from [10−1], with a root mean square of 5.24.", "The resistivity times λ is 7.29 × 10⁻¹⁶ Ω m² along b, 8.86 at 24° from [101] and 10.0 at 20° from [10−1], with a harmonic mean of 8.57.", "The mean plasma frequency is 4.14 eV for the majority spin and 3.20 eV for the minority spin, which add in squares. In these sums the two spins have 0.28 and 0.85 states per eV and atom, with root-mean-square velocities of 5.87 and 2.62 × 10⁵ m/s. With one relaxation time, the current's spin polarisation is 25%, in favour of the majority spin."]}, "run_times": {"this_property": ["r²SCAN single point with band energies, 37 runs (11 atoms, 600 k-points, spin-polarised): from 26 s (bands at 128 k-points) to 2.5 min (bands at 320 k-points) on 16 vCPUs, summing to 33 min.", "BoltzTraP2, band interpolation and Boltzmann transport, 4 runs (11 atoms): from 16 s (22 bands, 128 irreducible k-points) to 70 s (23 bands, 2,740 irreducible k-points) on 4 vCPUs (AMD EPYC), summing to 2.2 min.", "BoltzTraP2, band interpolation and Boltzmann transport (11 atoms, 23 bands, 7,352 irreducible k-points): 3.8 min on 32 vCPUs (AMD EPYC).", "Together these used 11 vCPU-hours."]}}